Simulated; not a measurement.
{"formula": "C2H5N4Cl", "space_group": "P2_1", "property": "spin–orbit splittings at the band edges", "method": {"name": "r²SCAN with spin–orbit coupling", "program": "dft", "known_error": "In our tests on 11 semiconductors with no atom heavier than tellurium, r²SCAN's split-off energies were typically 5% under the measured ones (in Carrier and Wei, arXiv:cond-mat/0403409), while its gaps are usually too narrow, and its spin splittings have had only one test against measurement (Sakano et al., arXiv:1205.3005)."}, "notes": ["The bands, and so the gap, were made self-consistent with spin–orbit coupling, with no atom moved.", "Coordinates of k are in the reciprocal axes of the conventional cell.", "The remaining notes are on the crystal's structure and ground state.", "In a crystal of molecules, the gap in r²SCAN+rVV10 was typically 35 to 45% narrower than by G₀W₀ in our tests."], "structure": {"cell": {"a": 4.969, "b": 7.049, "c": 7.39, "beta": 90.3}, "sites": [["C", "2a", 0.0472, 0, 0.354], ["C", "2a", 0.0664, 0.8299, 0.2649], ["H", "2a", 0.1771, 0.0647, 0.4535], ["H", "2a", 0.2104, 0.7151, 0.2698], ["H", "2a", 0.2678, 0.7125, 0.6818], ["H", "2a", 0.3164, 0.2446, 0.072], ["H", "2a", 0.333, 0.0865, 0.9013], ["N", "2a", 0.1512, 0.3255, 0.8459], ["N", "2a", 0.1766, 0.5824, 0.7119], ["N", "2a", 0.2127, 0.1827, 0.9672], ["N", "2a", 0.3026, 0.478, 0.8325], ["Cl", "2a", 0.4611, 0.4221, 0.3209]], "relaxed_in": "r²SCAN+rVV10", "starting_structure": "a measured one from the Crystallography Open Database"}, "values": {"r²SCAN_gap_without_the_coupling_eV": 4.14, "r²SCAN_gap_with_the_coupling_eV": 4.12, "valence_top_at": "near k = (0.5, 0.42, −0.5)", "conduction_bottom_at": "zone-boundary point k = (0.5, 0, −0.5)", "valence_spin_splitting_meV": 10, "valence_spin_splitting_coefficient_α_eV_Å": 0.11, "conduction_spin_splitting_meV": 0, "conduction_spin_splitting_coefficient_α_eV_Å": "under 0.05"}, "ground_state": {"method": "r²SCAN+rVV10", "program": "dft", "energy_above_hull_meV_per_atom": 339, "magnetic_order": "none"}, "notes_on_the_results": {"notes": ["Without the coupling, neither edge is a threefold level that lies clear of the other bands, so no split-off energy is given.", "Spins at the valence edge: the band's two branches lie 9.6 meV apart. The edge lies 0.074 Å⁻¹ from the zone-boundary point k = (0.5, 0.5, −0.5), where time reversal makes them meet, and 2.5 meV higher than the band there. Near that point they part by 2αk, with a linear coefficient α of 0.11 eV Å along [0 1 0] and next to nothing across it. The spins keep mostly to one axis, along [0 1 0]. Their component along it makes up 100% of their squared length, with each direction of k weighted by its splitting squared. Rashba's pattern makes up 0% of the spins' squared length, with the same weights.", "Spins at the conduction edge: the band's two branches lie within 1 meV of each other. Near the zone-boundary point k = (0.5, 0, −0.5) they have no splitting that is linear in k, or one with a coefficient under 0.05 eV Å.", "The remaining notes are on the crystal's structure and ground state.", "Another structure of this formula, a measured one (COD 4504589) in space group P2_1/c, made of separate Cl and C₂H₅N₄ groups whose atoms are bonded differently, lies 57 meV per atom below the crystal."]}, "run_times": {"this_property": ["r²SCAN single point (24 atoms, 40 k-points): 9 s on 4 vCPUs (AMD EPYC).", "r²SCAN single point (24 atoms, 144 k-points): 12 s on 16 vCPUs (AMD EPYC).", "r²SCAN single point with band energies (24 atoms, 40 k-points, bands at 68 k-points): 11 s on 16 vCPUs (AMD EPYC).", "r²SCAN single point with band energies (24 atoms, 40 k-points, bands at 5 k-points): 10 s on 4 vCPUs (AMD EPYC).", "r²SCAN+SOC single point with band energies (24 atoms, 40 k-points, with a search for the band edges over many further k-points): 41 s on 16 vCPUs (AMD EPYC).", "Together these used 18 vCPU-minutes."]}}